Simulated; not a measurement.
{"formula": "CuAlCOCl4", "space_group": "P-1", "property": "surface energy and band edges", "of": {"face": "(0 0 1)", "termination": "2 Cl, with CuAlCO at 1.25 Å beneath it as cut"}, "method": {"name": "r²SCAN+rVV10 on a slab, with HSE06 for the band edges that are marked so", "program": "dft", "known_error": "In our tests on ten faces, ionisation energies were on average 0.4 eV off in HSE06 and 0.8 in r²SCAN, and up to 1.1 and 1.7 too low (MgO), and seven faces' affinities 0.3 and 0.4 eV off on average, and up to 0.9 and 1.2; the surface energy is untested."}, "notes": ["Layers, chains or molecules can stay where the learned potential left them, with forces under the limit, so the outer atoms' moves are unsure.", "The cut breaks no bond between nearest neighbours.", "The slab is bare and stoichiometric. A learned potential (PET-OMat) chose its cut and starting positions, from which r²SCAN+rVV10 relaxed it, with its middle held. A reconstruction may have been missed.", "The remaining notes are on the crystal's structure and ground state.", "r²SCAN binds monovalent Cu in halides too weakly against divalent Cu and the metal, by 0.3 to 0.5 eV for each Cu atom in our tests against measurement. So it makes the real CuCl, CuBr and CuI unstable, and halides with less Cu too stable.", "r²SCAN+rVV10 puts Cu's and Ag's filled d levels too high, so such a compound's gap is typically 1 to 2 eV too narrow, and can close."], "caution": "The crystal's structure or ground state is in some doubt; see the notes after the results.", "structure": {"cell": {"a": 6.889, "b": 6.664, "c": 8.443, "alpha": 69.93, "beta": 84.7, "gamma": 86.1}, "sites": [["Cu", "2i", 0.2421, 0.0266, 0.2256], ["Al", "2i", 0.2497, 0.214, 0.7612], ["C", "2i", 0.2639, 0.294, 0.2265], ["O", "2i", 0.2859, 0.4562, 0.2359], ["Cl", "2i", 0.0195, 0.1814, 0.6139], ["Cl", "2i", 0.211, 0.4964, 0.8212], ["Cl", "2i", 0.2569, 0.9266, 0.9846], ["Cl", "2i", 0.4824, 0.7912, 0.3926]], "relaxed_in": "r²SCAN+rVV10", "starting_structure": "a calculated one from the Materials Cloud three-dimensional crystals database, as copied in the data set Massive Atomic Diversity", "slab": {"atoms": 48, "thickness_A": 23.7, "surface_cell": {"a": 6.89, "b": 6.66, "gamma": 86.1}}}, "values": {"surface_energy_J_per_m2": 0.097, "ionisation_energy_eV": 6.8, "electron_affinity_eV": 2.77, "ionisation_energy_hse06_eV": 7.82, "electron_affinity_hse06_eV": 2.32, "gap_at_face_eV": 4.02, "tensile_surface_stress_averaged_over_directions_N_per_m": 0.0, "outer_atoms_move_out_from_slab_middle_A": {"Cl": 0.01}}, "ground_state": {"method": "r²SCAN+rVV10", "program": "dft", "energy_above_hull_meV_per_atom": 134, "magnetic_order": "none"}, "notes_on_the_results": {"notes": ["Another cut of this face gives 0.18 J/m².", "The remaining notes are on the crystal's structure and ground state.", "The crystal's relaxation moved far from the starting structure."]}, "run_times": {"this_property": ["The learned potential PET-OMat, first guess at the structure, which DFT may not use (16 atoms): 12 s on 4 vCPUs (Intel Xeon).", "The learned potential PET-OMat, screening and relaxations of candidate slabs, 3 runs (at most 128 atoms): from 91 s (1 face) to 10 min (15 faces) on 16 vCPUs (Intel Xeon), summing to 13 min.", "r²SCAN+rVV10 relaxation in a fixed cell, 8 runs (cell with vacuum): from 13 s (32 atoms, 9 k-points, 5 steps) to 50 s (48 atoms, 9 k-points, 7 steps) on 16 vCPUs, summing to 4.0 min.", "r²SCAN+rVV10 single point, 14 runs: from 4 s (16 atoms, 45 k-points) to 41 s (48 atoms, 12 k-points, cell with vacuum) on 16 vCPUs, summing to 3.4 min.", "r²SCAN+rVV10 single point (32 atoms, 4 k-points, cell with vacuum): 26 s on 4 vCPUs (Intel Xeon).", "r²SCAN+rVV10 single point with band energies, 4 runs (48 atoms, bands at 20 k-points, cell with vacuum): from 24 s (9 k-points) to 68 s (12 k-points) on 16 vCPUs, summing to 2.9 min.", "r²SCAN+rVV10 single point with band energies, 2 runs (16 atoms, bands at 1 k-point): 12 s (18 k-points) and 15 s (24 k-points) on 4 vCPUs (Intel Xeon).", "HSE06 single point with band energies (16 atoms, 18 k-points, bands at 4 k-points): 12 s on 16 vCPUs (AMD EPYC).", "HSE06 single point, 4 runs (32 atoms, 4 k-points, cell with vacuum): 27 to 49 s each on 16 vCPUs, summing to 2.3 min.", "Together these used 7.0 vCPU-hours.", "These runs were for 4 cuts of its faces together."]}}